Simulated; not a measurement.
{"formula": "Ag3PO4", "space_group": "R3c", "property": "Pockels effect", "method": {"name": "r²SCAN perturbation theory for χ⁽²⁾, the Raman tensors, the Born charges and the vibrations at Γ, in a clamped cell at 0 K and at low optical frequency", "program": "The DFT code, with our own scripts for combining those by Veithen, Gonze and Ghosez's formula", "known_error": "In our tests on three crystals whose gaps in r²SCAN are under 1.5 eV, CdSe's r was 0.9 times the measured one, GaAs's 1.4 times, and CuCl's had the wrong sign."}, "notes": ["r is in Voigt's notation, with x along a and z along c. Symmetry gives the entries that aren't listed, and all change sign in the inverted crystal.", "Each largest value is over all polarisations of the light and directions of the field. The field's sense, which isn't given, is the one that makes r positive, and its parts' signs follow that.", "A field E changes the refractive index n by −n³rE/2.", "The remaining notes are on the crystal's structure and ground state.", "r²SCAN puts Cu's and Ag's filled d levels too high, so such a compound's gap is typically 0.8 to 1.5 eV too narrow, and can close."], "caution": "The crystal's structure or ground state is in some doubt; see the notes after the results.", "values": {"largest_r_pm_per_V": 3.92, "largest_n3r_pm_per_V": 33.4, "largest_n3r_over_the_permittivity_along_the_field_pm_per_V": 1.97, "of_the_largest_r": {"light_polarised": "at θ = 82° from z and φ = 30° from x", "field": "at θ = 30° from z and φ = 30° from x", "electrons_part_pm_per_V": 0.15, "ions_part_pm_per_V": 3.77, "clamped_permittivity_along_the_field": 17.9, "vibrations_that_give_most": [{"frequency_cm-1": 32, "part_pm_per_V": 2.1, "kinetic_energy": "91% on Ag"}, {"frequency_cm-1": 84, "part_pm_per_V": 0.69, "kinetic_energy": "81% on Ag and 13% on O"}, {"frequency_cm-1": 28, "part_pm_per_V": 0.62, "kinetic_energy": "91% on Ag"}]}, "of_the_largest_n3r_over_the_permittivity": {"light_polarised": "at θ = 76° from z and φ = 30° from x", "field": "at θ = 51° from z and φ = 30° from x", "refractive_index": 2.043, "r_pm_per_V": 3.69, "electrons_part_pm_per_V": 0.17, "ions_part_pm_per_V": 3.52, "clamped_permittivity_along_the_field": 16.0, "vibrations_that_give_most": [{"frequency_cm-1": 32, "part_pm_per_V": 1.5, "kinetic_energy": "91% on Ag"}, {"frequency_cm-1": 28, "part_pm_per_V": 1.04, "kinetic_energy": "91% on Ag"}]}, "r_pm_per_V": {"r13": -3.46, "r22": 1.68, "r51": -1.13, "r33": -0.01}, "electrons_parts_pm_per_V": {"r13": -0.11, "r22": 0.05, "r51": -0.11, "r33": -0.92}, "ions_parts_pm_per_V": {"r13": -3.35, "r22": 1.63, "r51": -1.02, "r33": 0.91}, "refractive_indices_for_light_polarised": {"across c": 2.042, "along c": 2.051}}, "measured": ["Measured on Ag3PO4 (P-43n): refractive index 1.975 (powder, at 589 nm, grain immersion in index oils).", "Measured on Ag3PO4 (cubic, H2_1 type): refractive index 1.975 (at 589 nm).", "Measured on Ag3PO4 (cubic H2_1, P-43n): refractive index 1.975 (at 589 nm)."], "structure": {"cell": {"a": 8.51, "c": 10.457}, "sites": [["Ag", "18b", 0.0337, 0.2652, 0], ["P", "6a", 0, 0, 0.2318], ["O", "6a", 0, 0, 0.0815], ["O", "18b", 0.087, 0.1984, 0.2785]], "relaxed_in": "r²SCAN", "starting_structure": "a calculated one from the Alexandria database"}, "ground_state": {"method": "r²SCAN", "program": "dft", "energy_above_hull_meV_per_atom": 10, "magnetic_order": "none"}, "notes_on_the_results": {"notes": ["The electrons' response keeps r²SCAN's own gap, which is about 0.9 eV on its k-mesh, though a mesh can miss the band edges. The cell is clamped, as above its acoustic resonances, so the part that a piezoelectric strain adds is left out.", "An assumed error of 0.06 eV/Å² in the force constants could change the largest r by about 0.66 pm/V.", "The product n³r is largest for about the same light and field as r.", "An assumed error of 0.06 eV/Å² in the force constants could change the r in the largest n³r over the permittivity by about 0.65 pm/V.", "The remaining notes are on the crystal's structure and ground state.", "The crystal lies 10 meV per atom above another structure of this formula, one built by analogy with a form of Ag₃VO₄, in space group C2/c."]}, "run_times": {"this_property": ["r²SCAN DFPT Raman tensors and χ⁽²⁾ with their ground state (16 atoms, 4×4×4 k-mesh, 6×6×6 k-mesh for the density and further k-points of its own for the field's response): 3.1 min on 16 vCPUs (Intel Xeon).", "r²SCAN DFPT Γ-point phonons, permittivity and Born charges with their ground state (16 atoms, 108 k-points, further k-points of its own for the field's response): 1.9 min on 16 vCPUs (AMD EPYC).", "Together these used 80 vCPU-minutes."]}}